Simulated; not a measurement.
{"formula": "C8H7N3OS", "space_group": "P2_1/c", "property": "spin–orbit splittings at the band edges", "method": {"name": "r²SCAN with spin–orbit coupling", "program": "dft", "known_error": "In our tests on 11 semiconductors with no atom heavier than tellurium, r²SCAN's split-off energies were typically 5% under the measured ones (in Carrier and Wei, arXiv:cond-mat/0403409), while its gaps are usually too narrow, and its spin splittings have had only one test against measurement (Sakano et al., arXiv:1205.3005)."}, "notes": ["The bands, and so the gap, were made self-consistent with spin–orbit coupling, with no atom moved.", "The crystal has an inversion, which with time reversal keeps every level twofold, so no band's spins are split.", "Coordinates of k are in the reciprocal axes of the conventional cell.", "The remaining notes are on the crystal's structure and ground state.", "In a crystal of molecules, the gap in r²SCAN+rVV10 was typically 35 to 45% narrower than by G₀W₀ in our tests."], "values": {"r²SCAN_gap_without_the_coupling_eV": 2.2, "r²SCAN_gap_with_the_coupling_eV": 2.2, "valence_top_at": "near k = (0.5, 0.5, −0.33)", "conduction_bottom_at": "Γ", "valence_spin_splitting_meV": 0, "valence_spin_splitting_coefficient_α_eV_Å": 0, "conduction_spin_splitting_meV": 0, "conduction_spin_splitting_coefficient_α_eV_Å": 0}, "structure": {"cell": {"a": 9.77, "b": 4.118, "c": 19.917, "beta": 100.25}, "sites": [["C", "4e", 0.0009, 0.1014, 0.1753], ["C", "4e", 0.0558, 0.1155, 0.8736], ["C", "4e", 0.1349, 0.6192, 0.575], ["C", "4e", 0.1367, 0.2234, 0.1763], ["C", "4e", 0.2056, 0.7253, 0.5231], ["C", "4e", 0.3366, 0.6148, 0.5226], ["C", "4e", 0.3422, 0.1869, 0.1201], ["C", "4e", 0.3994, 0.5636, 0.8437], ["H", "4e", 0.0542, 0.68, 0.285], ["H", "4e", 0.1596, 0.2113, 0.8736], ["H", "4e", 0.1501, 0.6081, 0.9857], ["H", "4e", 0.3336, 0.0807, 0.3047], ["H", "4e", 0.3578, 0.6914, 0.3445], ["H", "4e", 0.3948, 0.6849, 0.4833], ["H", "4e", 0.407, 0.0514, 0.3935], ["O", "4e", 0.198, 0.0787, 0.7172], ["N", "4e", 0.008, 0.725, 0.5765], ["N", "4e", 0.2053, 0.0983, 0.1235], ["N", "4e", 0.4047, 0.0869, 0.0711], ["S", "4e", 0.4343, 0.0633, 0.6835]], "relaxed_in": "r²SCAN+rVV10", "starting_structure": "a measured one from the Crystallography Open Database"}, "ground_state": {"method": "r²SCAN+rVV10", "program": "dft", "energy_above_hull_meV_per_atom": 241, "magnetic_order": "none"}, "notes_on_the_results": {"notes": ["Without the coupling, neither edge is a threefold level that lies clear of the other bands, so no split-off energy is given."]}, "run_times": {"this_property": ["r²SCAN single point, 2 runs (80 atoms): 8 s (12 k-points) and 29 s (60 k-points) on 16 vCPUs (Intel Xeon).", "r²SCAN single point with band energies, 4 runs (80 atoms, 12 k-points): from 7 s (bands at 9 k-points) to 52 s (bands at 64 k-points) on 16 vCPUs, summing to 1.7 min.", "r²SCAN+SOC single point with band energies (80 atoms, 12 k-points, with a search for the band edges over many further k-points): 37 s on 16 vCPUs (Intel Xeon).", "Together these used 47 vCPU-minutes."]}}